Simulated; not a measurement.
{"formula": "Cs3Ca2PbF9", "space_group": "P-3m1", "property": "relaxed structure and formation energy", "method": {"name": "r²SCAN", "program": "dft", "known_error": "On oxides and halides in our tests, it missed measured formation enthalpies by 0.07 eV per atom and volumes by 1% on average. Its competing phases and elements may have used any of our builds. Put on one zero, their energies agreed within 0.13 meV per atom in nine of ten, but about one magnetic run in fifty ended in another state."}, "notes": ["A learned potential took the relaxation's first steps, and DFT finished it. No distortion of lower symmetry was looked for, except any that an order of spins or orbitals brings, so the crystal may be unstable against one.", "The values with spin–orbit coupling rest on a further run, with no atom moved. All the others leave it out. In our tests on four compounds of Pb, formation energies lay 0.12 eV per atom below measured enthalpies on average without the coupling, and 0.03 below with it.", "The hull is built from a list of measured and predicted phases of these elements, in the same method. Most of those were relaxed by a learned potential and then loosely by DFT, which in a few left the potential's cell as it was.", "Without spin–orbit coupling, which lowers free atoms of Tl, Pb, Bi and Po, the cohesive energy is too high.", "A label such as Cs1 counts that element's sites, in the structure's order.", "The formation energy is relative to bcc Cs, fcc Ca, fcc Pb and F₂ molecules.", "Our list of phases has no other structure of this formula, so none was compared.", "Without spin–orbit coupling, the gap in r²SCAN of a halide of Tl or Pb is typically about 10% too narrow.", "With spin–orbit coupling a gap in r²SCAN is usually too narrow, so it needn't be nearer the real one than the gap without."], "values": {"formation_energy_eV_per_atom": -3.392, "energy_above_hull_meV_per_atom": 5, "cohesive_energy_eV_per_atom": 4.52, "band_gap_eV": 5.81, "gap_is_direct": false, "least_direct_gap_eV": 5.88, "density_g_per_cm3": 4.81, "volume_Å3_per_atom": 19.71, "magnetic_order": "none", "formation_energy_with_spin_orbit_eV_per_atom": -3.367, "band_gap_with_spin_orbit_eV": 4.96, "least_direct_gap_with_spin_orbit_eV": 5.03, "dimensions_of_bonding": 3, "is_polar": false, "nearest_neighbours_Å": {"Ca–F": 2.24, "Pb–F": 2.43, "Cs–F": 3.24}, "neighbours": {"Cs1": "12 F (6 at 3.24 and 6 at 3.26 Å) [CsF₁₂ cuboctahedron]", "Cs2": "12 F (9 at 3.27 and 3 at 3.30 Å) [CsF₁₂ cuboctahedron]", "Ca": "6 F (3 at 2.24 and 3 at 2.26 Å) [CaF₆ octahedron]", "Pb": "6 F at 2.43 Å [PbF₆ octahedron]", "F1": "2 Ca at 2.26 Å (180° apart) and 4 Cs (2 at 3.26 and 2 at 3.27 Å)", "F2": "1 Ca at 2.24 Å, 1 Pb at 2.43 Å and 4 Cs (1 at 3.24, 2 at 3.27 and 1 at 3.30 Å)"}, "shortest_distances_of_other_pairs_Å": {"Cs–Ca": 3.92, "Cs–Pb": 4.0}, "lowest_mixture_of_other_formulas": [{"formula": "CsCaF3", "space_group": "Pm-3m", "share_of_atoms": 0.667, "formation_energy_eV_per_atom": -3.74, "structure_is_from": "the Materials Project"}, {"formula": "CsPbF3", "space_group": "Pnma", "share_of_atoms": 0.333, "formation_energy_eV_per_atom": -2.709, "structure_is_by_analogy": true}], "energy_above_that_mixture_meV_per_atom": 5}, "structure": {"cell": {"a": 6.526, "c": 8.014}, "sites": [["Cs", "1a", 0, 0, 0], ["Cs", "2d", "1/3", "2/3", 0.334], ["Ca", "2d", "1/3", "2/3", 0.8445], ["Pb", "1b", 0, 0, 0.5], ["F", "3e", 0.5, 0, 0], ["F", "6i", 0.1738, 0.8262, 0.6781]], "relaxed_in": "r²SCAN", "before_relaxation": {"source": "a calculated one from the Alexandria database", "space_group": "P-3m1", "cell": {"a": 6.616, "c": 8.122}, "sites": [["Cs", "1a", 0, 0, 0], ["Cs", "2d", "1/3", "2/3", 0.3335], ["Ca", "2d", "1/3", "2/3", 0.8438], ["Pb", "1b", 0, 0, 0.5], ["F", "3e", 0.5, 0, 0], ["F", "6i", 0.1736, 0.8264, 0.6777]]}}, "notes_on_the_results": {"notes": ["Through its 6 F, Ca shares corners with 3 Ca (Ca–F–Ca 180°) and 3 Pb. Through its 6 F, Pb shares corners with 6 Ca. That count leaves out Cs.", "The CsPbF₃ in the mixture lies 12 meV per atom below a measured form, which is in space group Pm-3m (COD 1525673).", "The relaxed crystal is itself among the listed phases, one from Alexandria.", "No moments survive from a start with parallel spins.", "The band gap is indirect, from H to A. The least direct gap lies at A."]}, "run_times": {"relaxation_and_ground_state": ["The learned potential PET-MAD, first guess at the structure, which DFT may not use (15 atoms): 10 s on 4 vCPUs (AMD EPYC).", "r²SCAN single point, 3 runs (15 atoms): from 6 s (18 k-points) to 12 s (144 k-points) on 4 vCPUs, summing to 29 s.", "r²SCAN relaxation (15 atoms, 36 k-points, 4 steps): 13 s on 4 vCPUs (AMD EPYC).", "r²SCAN single point with band energies, 2 runs (15 atoms, 36 k-points): 14 s (bands at 24 k-points) and 17 s (bands at 47 k-points) on 4 vCPUs (AMD EPYC).", "r²SCAN+SOC single point with band energies, 2 runs (15 atoms, 18 k-points): 9 s (bands at 10 k-points) and 10 s (with a search for the band edges over many further k-points) on 16 vCPUs (AMD EPYC).", "Together these used 11 vCPU-minutes."]}}